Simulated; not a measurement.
{"formula": "Ag2Au8In3", "space_group": "C2/m", "property": "Mössbauer parameters", "of": {"nucleus": "197Au"}, "method": {"name": "r²SCAN", "program": "dft", "known_error": "Those of linear gold(I) were 11 to 38% too small, and those of square-planar gold(III) up to 1.9 mm/s off, most of all where the measured one is near zero."}, "notes": ["Spin–orbit coupling is left out, which can move the gradients at and beside Au and In. In our tests it moved some heavy elements' by next to nothing, and Bi's in Bi₂Se₃ by over half.", "Where the asymmetry is near 1, the signs and Vzz's axis say little."], "values": {"sites": {"Au1": {"isomer_shift_mm_per_s": null, "quadrupole_splitting_mm_per_s": -1.55, "Vzz_1e21_V_per_m2": -14.6, "asymmetry": 0.09, "Vzz_axis": "towards a neighbouring Au"}, "Au2": {"isomer_shift_mm_per_s": null, "quadrupole_splitting_mm_per_s": 1.05, "Vzz_1e21_V_per_m2": 8.61, "asymmetry": 0.96, "Vzz_axis": "along its bonds to Ag and Au"}, "Au3": {"isomer_shift_mm_per_s": null, "quadrupole_splitting_mm_per_s": 1.64, "Vzz_1e21_V_per_m2": 14.6, "asymmetry": 0.61, "Vzz_axis": "at 87° to its shortest bond (to Au)"}}}, "structure": {"cell": {"a": 10.5, "b": 9.681, "c": 5.261, "beta": 111.37}, "sites": [["Ag", "4i", 0.2893, 0, 0.1209], ["Au", "4i", 0.1448, 0, 0.5537], ["Au", "4i", 0.427, 0, 0.7031], ["Au", "8j", 0.1675, 0.2524, 0.1636], ["In", "2a", 0, 0, 0], ["In", "4h", 0, 0.2555, 0.5]], "relaxed_in": "r²SCAN", "starting_structure": "a calculated one from the Alexandria database"}, "ground_state": {"method": "r²SCAN", "program": "dft", "energy_above_hull_meV_per_atom": 74, "magnetic_order": "none"}, "notes_on_the_results": {"notes": ["The parameters are for atoms at rest. Velocities are for the γ ray of 77.3 keV. The splitting has the sign of eQVzz, for the ground level's tabulated quadrupole moment Q of +547 mb (Stone, IAEA, INDC(NDS)-0833, 2021). A site's number counts its element's sites in the structure's order.", "At Au1 the isomer shift comes out as +1.30 mm/s.", "At Au2 the isomer shift comes out as +1.12 mm/s.", "At Au3 the isomer shift comes out as +1.38 mm/s.", "By Löwdin's projections in the DFT code, Au1's d orbitals hold 9.71 electrons, and dxy + dx²−y² − (dxz + dyz)/2 − dz² is +0.01, with z along the axis of Vzz; Au2's d orbitals hold 9.74 electrons, and dxy + dx²−y² − (dxz + dyz)/2 − dz² is −0.04, with z along the axis of Vzz; Au3's d orbitals hold 9.75 electrons, and dxy + dx²−y² − (dxz + dyz)/2 − dz² is −0.03, with z along the axis of Vzz. These counts move charge from anions to cations, so they compare only between sites with like neighbours, and to about 0.03 electron. A positive imbalance makes Vzz more positive, but uneven p orbitals, which aren't counted, often outweigh it.", "The isomer shift is against a source in Pt, from the density at the nucleus by a straight line that is fitted to the measured shifts of 12 sites. It misses those by nearly a fifth of their range, so the shift isn't given as a value."]}, "run_times": {"this_property": ["r²SCAN single point with electric field gradients (13 atoms, 792 k-points): 30 s on 16 vCPUs (Intel Xeon).", "r²SCAN single point with electric field gradients on a coarser k-mesh as a check (13 atoms, 350 k-points): 1.9 min on 4 vCPUs (Intel Xeon).", "r²SCAN single point (13 atoms, 350 k-points): 16 s on 16 vCPUs (AMD EPYC).", "Together these used 20 vCPU-minutes."]}}